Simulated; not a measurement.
{"formula": "AgCuPSe4", "space_group": "I-4", "property": "surface energy and work function", "of": {"face": "(0 0 1)", "terminations": ["half a plane of P, with 2 Se at 1.07 Å beneath it as cut", "half a plane of P, with 2 Se at 1.07 Å beneath it as cut"]}, "method": {"name": "r²SCAN+rVV10 on a slab", "program": "dft", "known_error": "In our r²SCAN tests, work functions were 0.2 eV too low on average and up to 0.7 (37 faces of 16 crystals), and five elements' mean surface energies within 21% of measurement; compounds' are untested."}, "notes": ["The surface stress is rough: in our test on one face of a metal, it went from 0.8 to 1.9 N/m with the mesh and the thickness.", "The cut leaves half of one plane on each side, and a face that ends in a whole plane can have very different values.", "The cut breaks 5.4 P–Se (2.22 Å) bonds per nm², for the two new faces together.", "The slab's two sides end in the same planes, but their atoms may lie differently, so its energy and stress are their means, and any pair of numbers has one for each.", "The slab is bare and stoichiometric. A learned potential (PET-OMat) chose its cut and starting positions, from which r²SCAN+rVV10 relaxed it, with its middle held. A reconstruction may have been missed, and no other thickness was tried."], "caution": "Some of these results are doubtful; see the notes after them.", "values": {"mean_surface_energy_J_per_m2": 0.45, "work_function_eV": [5.38, 5.39], "mean_tensile_surface_stress_averaged_over_directions_N_per_m": 0.7, "outer_atoms_move_out_from_slab_middle_A": [{"P": -0.48}, {"P": -0.46}]}, "structure": {"cell": {"a": 6.094, "c": 9.164}, "sites": [["Ag", "2a", 0, 0, 0], ["Cu", "2b", 0, 0, 0.5], ["P", "2c", 0, 0.5, 0.25], ["Se", "8g", 0.2092, 0.2585, 0.3672]], "relaxed_in": "r²SCAN+rVV10", "starting_structure": "a calculated one from the Alexandria database", "slab": {"atoms": 42, "thickness_A": 13.7, "surface_cell": {"a": 6.09, "b": 12.19, "gamma": 90.0}}}, "ground_state": {"method": "r²SCAN+rVV10", "program": "dft", "energy_above_hull_meV_per_atom": 45, "magnetic_order": "none"}, "notes_on_the_results": {"notes": ["Relaxing forms new Se–Se bonds of 2.35 Å.", "It moves P atoms by up to 1.1 Å, so the values are of a face that has rearranged, and may no longer end as it was cut.", "Another cut of this face gives 0.46 J/m², as the mean of its two sides.", "Another cut of this face gives 0.47 J/m², as the mean of its two sides."]}, "run_times": {"this_property": ["The learned potential PET-OMat, first guess at the structure, which DFT may not use (7 atoms): 10 s on 4 vCPUs (Intel Xeon).", "The learned potential PET-OMat, screening and relaxations of candidate slabs, 3 runs (at most 96 atoms): from 70 s (1 face) to 4.7 min (13 faces) on 16 vCPUs, summing to 7.1 min.", "r²SCAN+rVV10 relaxation in a fixed cell, 6 runs (cell with vacuum): from 57 s (21 atoms, 36 k-points, 9 steps) to 3.5 min (42 atoms, 24 k-points, 10 steps) on 16 vCPUs (AMD EPYC), summing to 12 min.", "r²SCAN+rVV10 single point, 11 runs: from 33 s (7 atoms, 1,053 k-points) to 2.0 min (42 atoms, 45 k-points, cell with vacuum) on 16 vCPUs (AMD EPYC), summing to 13 min.", "Together these used 8.7 vCPU-hours.", "These runs were for 6 cuts of its faces together."]}}